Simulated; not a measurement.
{"formula": "Sr3Ti2O5F4", "space_group": "I4/mmm", "property": "lattice thermal conductivity", "of": {"temperature_K": 300}, "method": {"name": "harmonic phonons by finite displacements in r²SCAN", "program": "Our DFT code for the forces and phonopy 4.13 for the interpolation, with our own scripts for the force constants and sums", "known_error": "In our tests of r²SCAN, 11 of 136 crystals with a measured structure had an imaginary mode, and in 7 crystals whose lowest mode was at 20i to 73i cm⁻¹, VASP's lay within 9 cm⁻¹ of it."}, "notes": ["The remaining notes are on the crystal's structure and ground state.", "The gap in r²SCAN is typically 20 to 30% too narrow, by our tests."], "caution": "Some of these results are doubtful; see the notes after them.", "structure": {"cell": {"a": 3.889, "c": 23.202}, "sites": [["Sr", "2a", 0, 0, 0], ["Sr", "4e", 0, 0, 0.186], ["Ti", "4e", 0, 0, 0.4174], ["O", "2b", 0, 0, 0.5], ["O", "8g", 0, 0.5, 0.0845], ["F", "4d", 0, 0.5, 0.25], ["F", "4e", 0, 0, 0.3329]], "relaxed_in": "r²SCAN", "starting_structure": "a calculated one from the Open Quantum Materials Database"}, "values": {"conductivity_W_per_m_K": null}, "ground_state": {"method": "r²SCAN", "program": "our DFT code", "energy_above_hull_meV_per_atom": 53, "magnetic_order": "none"}, "notes_on_the_results": {"notes": ["No conductivity was calculated, since the Boltzmann equation needs every phonon to be real.", "There are imaginary modes at 4 of the 4 wavevectors that were calculated. The lowest calculated mode is 164i cm⁻¹ at Γ. It has 46% of its kinetic energy on Ti and 44% on O, and moves the atoms mostly perpendicular to c. O moves furthest. So the crystal would distort at 0 K, unless zero-point motion prevents it. Heat can make such a structure stable, which harmonic phonons can't show."]}, "run_times": {"this_property": ["Our DFT code, r²SCAN single point (14 atoms, 200 k-points): 14 s on 4 vCPUs (AMD EPYC).", "Our DFT code, r²SCAN single point, 43 runs: from 13 s (14 atoms, 200 k-points) to 52 s (28 atoms, 100 k-points) on 16 vCPUs (AMD EPYC), summing to 19 min.", "Our DFT code, r²SCAN DFPT permittivity and Born charges with their ground state (14 atoms, 100 k-points, further k-points of its own for the field's response): 16 s on 16 vCPUs (AMD EPYC).", "phonopy, phonon spectrum and thermal properties from given force constants (14 atoms): 3 s on 4 vCPUs (AMD EPYC).", "phonopy, phonon density of states from given force constants (14 atoms): 2 s on 4 vCPUs (AMD EPYC).", "Together these used 5.1 vCPU-hours."]}}